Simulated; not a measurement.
{"formula": "Ce4ON3", "space_group": "Cmmm", "property": "Bader charges", "method": {"name": "r²SCAN, with Bader's analysis of the density", "program": "our DFT code", "known_error": "In our tests on over 100 crystals, our DFT code's and VASP's mean charges of an element differed by 0.01 e in the median, and by about 0.3 e at most, in perchlorates, where our DFT code's match a calculation with all the electrons."}, "notes": ["A Bader charge is not an oxidation state: in a salt it's usually smaller, and in an alloy it also counts how the atoms share the space.", "Our own script averages the atoms' charges, and gives any maximum of the density on a bond between two like atoms of a non-metal or metalloid to those atoms.", "Electrons between the atoms, as in an electride, count as an atom's unless the density has a maximum there.", "The remaining notes are on the crystal's structure and ground state.", "r²SCAN leaves the 4f electron of trivalent Ce at the Fermi level, which can make an insulator a metal. A partly filled 4f shell has several states in r²SCAN, and a calculation can end in one that is up to 0.1 eV per atom above the lowest.", "r²SCAN can give a metal moments that are too large, or that the real one lacks, and can choose the wrong order."], "values": {"mean_charges_e": {"Ce": 1.7, "O": -1.43, "N": -1.79}, "mean_basin_volumes_Å3": {"Ce": 18.5, "O": 12.9, "N": 14.5}}, "structure": {"cell": {"a": 7.179, "b": 10.13, "c": 3.59}, "sites": [["Ce", "4g", 0.2468, 0, 0], ["Ce", "4j", 0, 0.2486, 0.5], ["O", "2c", 0.5, 0, 0.5], ["N", "2d", 0, 0, 0.5], ["N", "4e", 0.25, 0.25, 0]], "relaxed_in": "r²SCAN", "starting_structure": "a calculated one from the Alexandria database"}, "ground_state": {"method": "r²SCAN", "program": "our DFT code", "energy_above_hull_meV_per_atom": 0, "magnetic_order": "antiferromagnetic"}, "run_times": {"this_property": ["Our DFT code, r²SCAN single point with Bader charges (16 atoms, 7×7×7 k-mesh, spin-polarised): 86 s on 16 vCPUs (Intel Xeon)."]}}